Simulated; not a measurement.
{"formula": "Sc2NiAu3", "space_group": "P4mm", "property": "electric field gradients and quadrupole couplings", "method": {"name": "r²SCAN", "program": "our DFT code", "known_error": "These runs use's own PAW data, which differ from the ground state's."}, "notes": ["The gradients are for atoms at rest. Vzz is the tensor's principal value of largest size. A coupling is the size of eQVzz/h, for the isotope's tabulated quadrupole moment Q (Stone, IAEA, INDC(NDS)-0833, 2021). A site's number counts its element's sites in the structure's order.", "Spin–orbit coupling is left out, which can move the gradients at and beside Au. In our tests it moved some heavy elements' by next to nothing, and Bi's in Bi₂Se₃ by over half."], "caution": "Some of these results are doubtful; see the notes after them.", "values": {"sites": {"Sc1": {"Vzz_1e21_V_per_m2": 0.5, "asymmetry": 0.0, "isotope": "45Sc", "quadrupole_coupling_size_MHz": 2.68, "highest_NQR_line_MHz": 0.575}, "Sc2": {"Vzz_1e21_V_per_m2": 0.57, "asymmetry": 0.0, "isotope": "45Sc", "quadrupole_coupling_size_MHz": 3.06, "highest_NQR_line_MHz": 0.655}, "Ni": {"Vzz_1e21_V_per_m2": -4.88, "asymmetry": 0.0, "isotope": "61Ni", "quadrupole_coupling_size_MHz": 19.1, "highest_NQR_line_MHz": 9.55}, "Au1": {"Vzz_1e21_V_per_m2": -24.0, "asymmetry": 0.0, "Vzz_axis": "along c (towards a neighbouring Ni)", "isotope": "197Au", "quadrupole_coupling_size_MHz": 318, "highest_NQR_line_MHz": 159}, "Au2": {"Vzz_1e21_V_per_m2": -9.8, "asymmetry": 0.0, "Vzz_axis": "along c (along its bonds to Au and Sc)", "isotope": "197Au", "quadrupole_coupling_size_MHz": 130, "highest_NQR_line_MHz": 64.8}, "Au3": {"Vzz_1e21_V_per_m2": -16.6, "asymmetry": 0.0, "Vzz_axis": "along c (along its bonds to Au and Sc)", "isotope": "197Au", "quadrupole_coupling_size_MHz": 220, "highest_NQR_line_MHz": 110}}}, "structure": {"cell": {"a": 3.462, "c": 8.644}, "sites": [["Sc", "1a", 0, 0, 0], ["Sc", "1b", 0.5, 0.5, 0.4796], ["Ni", "1a", 0, 0, 0.3267], ["Au", "1a", 0, 0, 0.6429], ["Au", "1b", 0.5, 0.5, 0.1668], ["Au", "1b", 0.5, 0.5, 0.8306]], "relaxed_in": "r²SCAN", "starting_structure": "a calculated one from the Open Quantum Materials Database"}, "ground_state": {"method": "r²SCAN", "program": "our DFT code", "energy_above_hull_meV_per_atom": 75, "magnetic_order": "none"}, "notes_on_the_results": {"notes": ["By Löwdin's projections in our DFT code, Au1's d orbitals hold 9.65 electrons, and dxy + dx²−y² − (dxz + dyz)/2 − dz² is +0.01, with z along the axis of Vzz; Au2's d orbitals hold 9.61 electrons, and dxy + dx²−y² − (dxz + dyz)/2 − dz² is +0.03, with z along the axis of Vzz; Au3's d orbitals hold 9.65 electrons, and dxy + dx²−y² − (dxz + dyz)/2 − dz² is +0.01, with z along the axis of Vzz. These counts move charge from anions to cations, so they compare only between sites with like neighbours, and to about 0.03 electron. A positive imbalance makes Vzz more positive, but uneven p orbitals, which aren't counted, often outweigh it.", "The gradient at Au1, Au2 and Au3 is less sure than the known error says. Those of linear gold(I) were 11 to 38% too small, and those of square-planar gold(III) up to 1.9 mm/s off, most of all where the measured one is near zero.", "The gradient at Ni is less sure than the known error says. In our repeats of gradients over 0.3 × 10²¹ V/m² that passed our other checks, our DFT code's and VASP's sizes differed by over a quarter at 17 of 48 sites of Ni, against 4% of the sites of most other elements.", "At Sc1, Sc2 and Ni, a coarser mesh of k-points may change the gradient by up to a quarter, or by 0.04 × 10²¹ V/m² where it is small."]}, "run_times": {"this_property": ["Our DFT code, r²SCAN single point with electric field gradients (6 atoms, 3,888 k-points): 2.0 min on 4 vCPUs (Intel Xeon).", "Our DFT code, r²SCAN single point with electric field gradients on a coarser k-mesh as a check (6 atoms, 1,690 k-points): 23 s on 4 vCPUs (Intel Xeon).", "Our DFT code, r²SCAN single point (6 atoms, 784 k-points): 39 s on 4 vCPUs (Intel Xeon).", "Together these used 12 vCPU-minutes."]}}